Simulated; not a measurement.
{"material": "amorphous SiO₂/largely crystalline HfO₂ with an oxide layer of 75% Ca and 25% La", "family": "dipole layers between amorphous silica and largely crystalline hafnia", "design": {"dopant": "La", "codopant": "Ca", "share": 75}, "added_cations_1e14_per_cm2": {"Ca": 5.44, "La": 1.81}, "method": "Learned potentials made this structure. NEP89 quenched the two films, and PET-MAD relaxed them, and then, with every mass set to 25 u, melted the middle of the stack at 5000 K, held it at 3200 K for 4.5 ps, cooled it to 1400 K in 9 ps and then to 100 K, and relaxed it. r²SCAN at 500 eV (PAW, Γ point, dipole correction) then relaxed it for up to 12 steps, towards 0.12 eV/Å. Atoms tagged 0 stayed where the potentials put them, and those tagged 2 moved as one body. The undoped stacks' and crystalline oxides' values were calculated beforehand in the DFT code, with the same PAW files. A threshold shift is the vacuum step of a blank, which is the same stack with a layer of HfO₂, less this stack's.", "check_against_measurements": "This method missed its check: for six elements, differences between mean shifts were 0.32 V off, where 0.25 was allowed and predicting no change gives 0.44. That supports a large change's direction, and not its size. The other quantities are unchecked. No measured shift was compared for Ca.", "limits": "There is no silicon channel, gate metal or fixed charge, and the layer was put at the interface by hand. The potentials have no explicit long-range electrostatics. PET-MAD's energies favour large dipoles more than r²SCAN's do, so it probably exaggerates differences between layers. The slab's free faces can set its gap. The melt's height is fixed by an assumed volume for each oxide, which the added thickness mostly repeats.", "note": "This is one small glass. Its step scatters from glass to glass by 0.6 to 1.2 V, depending on the layer, so only the mean of many is a prediction. A state's shares are as the DFT code divides it among the atoms, and another division would give other shares.", "zero_of_the_shifts": "The blank only adds HfO₂ to HfO₂, which should shift nothing, yet its vacuum step lies 0.26 ± 0.05 V from that of the stack with no layer, for an unknown cause. So the zero of these shifts is unsure by about that much, and those from the blank were mostly more negative than the measured ones.", "threshold_shift_of_all_cells_V": {"mean": -0.811, "standard_error": 0.077, "cells": 128, "mean_from_the_stack_with_no_layer": -0.547}, "r2SCAN": {"vacuum_step_hafnia_less_silica_eV": -1.097, "slab_gap_eV": 3.761, "highest_filled_state_shares": {"O": 0.94, "Si": 0.03, "Hf": 0.01, "Ca": 0.02, "La": 0.0}, "lowest_empty_state_shares": {"O": 0.42, "Si": 0.0, "Hf": 0.56, "Ca": 0.01, "La": 0.0}, "threshold_shift_V": -0.758, "largest_force_left_eV_per_angstrom": 0.091, "dopants": {"Ca": {"effective_coordination_number": 4.73, "oxygen_bond_angstrom": 2.358, "share_of_its_oxygens_on_Si": 0.65, "share_of_its_oxygens_on_Hf": 0.45}, "La": {"effective_coordination_number": 4.07, "oxygen_bond_angstrom": 2.364, "share_of_its_oxygens_on_Si": 0.56, "share_of_its_oxygens_on_Hf": 0.44}}, "Si_O_Si_bridges": 43, "oxygens_on_one_Si": 11, "O_O_bonds": 0}, "structure_from_the_learned_potentials": {"cell_angstrom": [10.5, 10.5, 29.0], "elements": "O O O O O O O O O O Si O O Si O Si O Si Si Si O O Si O Si Si O O O O O O O O O Si Si Si Si O O O O Si Si Si Si O O O O O O Si O Si Si Si O Si Si O O O Si O O O O O O O Hf O O Hf O O O Hf Hf O Hf O Hf Hf Hf Hf O Hf O O Hf O O O Hf Hf Hf O O O O O O O O O O O O Hf Hf O Hf Hf O O O Hf O O Hf O O O O O Hf O O O O O O Hf O O Hf O O O O Hf Ca O O O La O O O O O Ca Ca La Ca Ca Ca O", "tags": "00000010100110011001011100111000000101111111001101010010101110101011111111121122221111221121212211222221111222121122121111112121212212212211222211111111111111111", "positions_angstrom": [[5.554, 1.892, 6.299], [6.562, 4.452, 5.791], [10.26, 9.547, 7.737], [0.335, 1.472, 8.856], [4.855, 10.169, 7.664], [3.696, 0.195, 5.323], [9.315, 4.42, 12.052], [0.95, 10.071, 5.41], [3.437, 9.105, 10.531], [6.982, 8.707, 7.765], [5.445, 3.518, 6.594], [5.042, 4.956, 13.385], [5.111, 0.922, 11.007], [2.313, 3.588, 6.227], [0.058, 5.784, 8.002], [4.326, 6.381, 9.587], [6.769, 4.001, 11.898], [0.138, 5.9, 6.388], [1.889, 1.726, 8.459], [5.422, 3.513, 12.738], [4.656, 7.613, 8.569], [2.894, 5.647, 9.108], [3.63, 8.157, 12.014], [8.051, 3.929, 9.772], [2.177, 0.62, 5.783], [10.296, 10.442, 9.065], [8.558, 1.977, 11.564], [2.886, 0.781, 12.33], [4.132, 0.153, 14.75], [8.821, 9.131, 5.706], [3.919, 3.954, 6.136], [5.776, 3.847, 8.184], [0.394, 7.495, 6.038], [2.238, 0.575, 7.392], [6.264, 9.827, 5.523], [5.838, 10.037, 11.363], [7.304, 8.705, 6.151], [3.673, 1.642, 11.198], [1.245, 6.09, 9.203], [4.112, 3.153, 11.73], [8.967, 10.448, 9.994], [5.817, 5.643, 9.835], [4.069, 6.735, 11.179], [2.882, 3.286, 15.571], [7.601, 5.665, 6.234], [6.919, 4.729, 8.988], [8.728, 0.349, 11.596], [5.128, 8.922, 12.323], [7.612, 5.646, 7.856], [2.839, 4.853, 15.175], [9.173, 5.46, 5.787], [7.272, 10.249, 12.052], [2.057, 3.175, 7.775], [10.387, 9.056, 6.194], [0.95, 9.99, 10.103], [5.102, 0.3, 6.18], [1.873, 8.742, 10.328], [5.566, 8.991, 8.53], [0.618, 5.818, 13.385], [2.847, 0.761, 13.992], [8.21, 3.498, 11.344], [7.103, 7.134, 5.697], [9.763, 10.372, 12.686], [1.957, 2.213, 5.361], [10.204, 5.794, 12.04], [1.336, 4.87, 5.877], [6.126, 9.287, 9.978], [0.68, 5.613, 10.663], [2.703, 2.384, 14.227], [1.429, 7.7, 9.177], [2.844, 1.736, 9.795], [1.549, 10.41, 14.53], [4.717, 2.896, 18.35], [8.321, 2.199, 16.133], [8.295, 6.895, 20.058], [1.291, 7.2, 22.144], [2.972, 4.247, 18.062], [10.081, 4.147, 17.88], [8.291, 5.834, 23.62], [10.041, 4.535, 23.249], [4.793, 1.951, 22.147], [4.793, 5.832, 23.616], [9.978, 5.452, 19.499], [8.261, 1.659, 19.819], [1.283, 2.924, 18.407], [8.257, 8.182, 18.464], [6.539, 9.784, 23.246], [6.544, 4.538, 23.247], [6.338, 1.597, 17.948], [6.513, 0.317, 19.525], [6.54, 8.311, 21.854], [10.184, 1.589, 17.984], [1.29, 1.949, 22.149], [1.492, 6.896, 19.632], [1.29, 8.64, 23.67], [8.289, 0.582, 23.624], [4.942, 8.175, 18.29], [9.999, 0.296, 19.529], [10.039, 9.786, 23.247], [3.042, 3.061, 21.863], [10.041, 3.061, 21.861], [8.288, 8.641, 23.666], [4.794, 3.391, 23.674], [1.25, 7.651, 16.181], [9.856, 9.412, 17.856], [4.63, 6.902, 19.859], [4.824, 4.364, 19.807], [4.788, 0.582, 23.619], [10.041, 8.311, 21.857], [3.041, 8.312, 21.857], [1.437, 2.95, 16.301], [8.29, 7.199, 22.142], [3.005, 5.444, 19.646], [9.866, 6.86, 18.034], [4.79, 7.2, 22.143], [3.042, 4.535, 23.249], [1.236, 1.644, 20.054], [1.292, 5.83, 23.618], [6.597, 9.371, 17.922], [6.581, 5.423, 19.518], [1.223, 4.364, 19.912], [3.008, 1.607, 18.186], [1.04, 8.226, 18.064], [1.191, 9.648, 19.66], [8.292, 3.392, 23.674], [8.264, 9.616, 19.875], [10.038, 5.782, 21.662], [4.362, 2.972, 16.239], [8.291, 1.949, 22.149], [4.833, 1.679, 20.041], [1.29, 3.389, 23.677], [3.033, 0.533, 21.663], [8.273, 4.359, 19.649], [3.041, 5.784, 21.663], [10.037, 0.533, 21.664], [2.989, 0.149, 19.546], [4.79, 8.64, 23.67], [6.538, 0.534, 21.663], [8.27, 2.831, 17.975], [4.797, 9.678, 19.76], [1.288, 0.581, 23.621], [6.543, 5.783, 21.66], [6.544, 3.062, 21.86], [3.039, 9.787, 23.248], [0.279, 8.598, 13.396], [1.801, 8.09, 11.824], [4.374, 7.204, 16.675], [6.468, 4.132, 17.809], [6.79, 6.694, 12.558], [9.211, 7.062, 12.066], [3.023, 9.1, 17.985], [7.048, 6.535, 14.595], [5.848, 2.376, 13.712], [6.666, 6.835, 18.072], [3.154, 8.682, 15.451], [0.716, 5.514, 15.76], [5.474, 5.447, 15.776], [2.845, 5.401, 12.929], [6.017, 1.311, 15.529], [10.367, 1.297, 15.64], [3.466, 7.551, 13.526]]}, "structure_after_r2SCAN": {"cell_angstrom": [10.5, 10.5, 29.0], "elements": "O O O O O O O O O O Si O O Si O Si O Si Si Si O O Si O Si Si O O O O O O O O O Si Si Si Si O O O O Si Si Si Si O O O O O O Si O Si Si Si O Si Si O O O Si O O O O O O O Hf O O Hf O O O Hf Hf O Hf O Hf Hf Hf Hf O Hf O O Hf O O O Hf Hf Hf O O O O O O O O O O O O Hf Hf O Hf Hf O O O Hf O O Hf O O O O O Hf O O O O O O Hf O O Hf O O O O Hf Ca O O O La O O O O O Ca Ca La Ca Ca Ca O", "tags": "00000010100110011001011100111000000101111111001101010010101110101011111111121122221111221121212211222221111222121122121111112121212212212211222211111111111111111", "positions_angstrom": [[5.554, 1.892, 6.299], [6.562, 4.452, 5.791], [10.26, 9.547, 7.737], [0.335, 1.472, 8.856], [4.855, 10.169, 7.664], [3.696, 0.195, 5.323], [9.354, 4.334, 12.031], [0.95, 10.071, 5.41], [3.417, 9.095, 10.495], [6.982, 8.707, 7.765], [5.445, 3.518, 6.594], [4.917, 4.964, 13.274], [5.122, 0.931, 10.929], [2.313, 3.588, 6.227], [0.058, 5.784, 8.002], [4.323, 6.38, 9.574], [6.755, 4.044, 11.89], [0.138, 5.9, 6.388], [1.889, 1.726, 8.459], [5.352, 3.54, 12.634], [4.656, 7.613, 8.569], [2.889, 5.649, 9.103], [3.591, 8.176, 11.994], [8.052, 3.931, 9.765], [2.177, 0.62, 5.783], [10.296, 10.442, 9.065], [8.455, 1.959, 11.538], [2.863, 0.76, 12.21], [3.949, 0.172, 14.658], [8.821, 9.131, 5.706], [3.919, 3.954, 6.136], [5.776, 3.847, 8.184], [0.394, 7.495, 6.038], [2.238, 0.575, 7.392], [6.264, 9.827, 5.523], [5.808, 10.046, 11.342], [7.304, 8.705, 6.151], [3.682, 1.646, 11.131], [1.242, 6.091, 9.183], [4.085, 3.18, 11.591], [8.971, 10.436, 10.011], [5.81, 5.644, 9.828], [4.068, 6.761, 11.156], [2.597, 3.304, 15.351], [7.601, 5.665, 6.234], [6.919, 4.729, 8.988], [8.679, 0.347, 11.599], [5.058, 8.979, 12.32], [7.612, 5.646, 7.856], [2.581, 4.872, 14.97], [9.173, 5.46, 5.787], [7.237, 10.217, 12.046], [2.057, 3.175, 7.775], [10.387, 9.056, 6.194], [0.936, 9.988, 10.109], [5.102, 0.3, 6.18], [1.856, 8.74, 10.316], [5.566, 8.991, 8.53], [0.479, 5.947, 13.292], [2.698, 0.781, 13.852], [8.176, 3.494, 11.335], [7.103, 7.134, 5.697], [9.665, 10.424, 12.763], [1.957, 2.213, 5.361], [10.097, 5.792, 11.944], [1.336, 4.87, 5.877], [6.12, 9.248, 9.989], [0.661, 5.617, 10.637], [2.486, 2.402, 14.007], [1.415, 7.698, 9.164], [2.86, 1.718, 9.744], [1.402, 10.431, 14.368], [4.364, 2.895, 18.112], [8.0, 2.213, 15.888], [7.926, 6.885, 19.776], [0.903, 7.171, 21.878], [2.612, 4.238, 17.804], [9.734, 4.157, 17.609], [7.902, 5.806, 23.354], [9.653, 4.506, 22.982], [4.405, 1.922, 21.881], [4.405, 5.803, 23.35], [9.63, 5.456, 19.223], [7.905, 1.645, 19.572], [0.922, 2.917, 18.137], [7.881, 8.177, 18.182], [6.151, 9.755, 22.98], [6.155, 4.51, 22.981], [6.005, 1.605, 17.724], [6.143, 0.299, 19.268], [6.151, 8.283, 21.588], [9.831, 1.585, 17.702], [0.902, 1.921, 21.882], [1.118, 6.888, 19.335], [0.901, 8.611, 23.403], [7.9, 0.553, 23.357], [4.563, 8.166, 18.109], [9.623, 0.293, 19.253], [9.65, 9.757, 22.981], [2.654, 3.032, 21.596], [9.653, 3.033, 21.594], [7.9, 8.612, 23.4], [4.406, 3.363, 23.407], [0.867, 7.778, 15.861], [9.468, 9.421, 17.581], [4.267, 6.894, 19.657], [4.457, 4.363, 19.552], [4.399, 0.553, 23.352], [9.653, 8.282, 21.591], [2.652, 8.284, 21.59], [1.12, 2.972, 16.023], [7.902, 7.171, 21.875], [2.64, 5.446, 19.374], [9.515, 6.867, 17.751], [4.402, 7.171, 21.876], [2.654, 4.506, 22.983], [0.851, 1.63, 19.783], [0.903, 5.802, 23.351], [6.206, 9.366, 17.664], [6.229, 5.405, 19.269], [0.864, 4.356, 19.643], [2.639, 1.612, 17.928], [0.659, 8.254, 17.784], [0.802, 9.636, 19.389], [7.903, 3.364, 23.407], [7.887, 9.597, 19.598], [9.65, 5.754, 21.395], [4.062, 2.978, 16.028], [7.903, 1.92, 21.882], [4.444, 1.658, 19.776], [0.902, 3.36, 23.41], [2.645, 0.505, 21.396], [7.933, 4.35, 19.39], [2.653, 5.756, 21.396], [9.648, 0.504, 21.397], [2.611, 0.152, 19.282], [4.402, 8.611, 23.404], [6.15, 0.505, 21.396], [7.943, 2.829, 17.728], [4.424, 9.672, 19.537], [0.9, 0.552, 23.355], [6.154, 5.755, 21.393], [6.155, 3.033, 21.593], [2.651, 9.758, 22.981], [0.189, 8.566, 13.422], [1.777, 8.102, 11.819], [3.881, 7.118, 16.599], [6.123, 4.131, 17.579], [6.635, 6.761, 12.494], [9.024, 6.985, 11.884], [2.66, 9.138, 17.75], [6.814, 6.642, 14.553], [5.709, 2.343, 13.556], [6.27, 6.83, 17.828], [2.906, 8.737, 15.329], [0.461, 5.545, 15.568], [5.162, 5.512, 15.638], [2.703, 5.445, 12.776], [5.799, 1.293, 15.376], [10.045, 1.335, 15.257], [3.458, 7.531, 13.493]]}, "run_times": ["melt and quench of 2 cells with the learned potential PET-MAD, 64 runs (161 atoms): 1,942 to 5,912 s each on 4 vCPUs (AMD EPYC, Intel Xeon).", "r²SCAN relaxation, 128 runs (161 atoms): 113 to 760 s each on 16 vCPUs (AMD EPYC, Intel Xeon).", "HSE06 single point, 4 runs (161 atoms): 579 to 783 s each on 16 vCPUs (AMD EPYC, Intel Xeon)."]}